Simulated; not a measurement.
{"formula": "CsOsO3N", "space_group": "Pnma", "property": "refractive index and optical absorption", "method": {"name": "r²SCAN by independent particles, moved to HSE06's gap, without excitons, local fields, phonons or spin–orbit coupling", "program": "dft", "known_error": "In our tests on 54 crystals with direct gaps over 1.2 eV, it missed the refractive index measured below the gap by 3% on average, while Abbe numbers were about a quarter too high, and absorption near the edge was often only half the measured."}, "notes": ["If p, d or f levels of Os form a band edge, spin–orbit coupling mixes them, which can brighten a weak or forbidden transition, though not one that parity forbids, and can shrink the spread between polarisations.", "If this gap lies between the filled and the empty d levels of Os, excitations within that shell can absorb light far below it.", "The onsets share the error of HSE06's gap. In our tests on 13 compounds of Ru, Rh or Os without moments, to which it gave under 2.3 eV, HSE06's gap was always wider than the measured one, by 0.35 eV on average.", "The remaining notes are on the crystal's structure and ground state.", "The gap in r²SCAN is typically 20 to 30% too narrow, by our tests."], "caution": "Some of these results are doubtful; see the notes after them.", "structure": {"cell": {"a": 8.431, "b": 7.274, "c": 8.076}, "sites": [["Cs", "4c", 0.1343, 0.25, 0.1568], ["Os", "4c", 0.1219, 0.25, 0.6601], ["O", "4c", 0.4655, 0.25, 0.9807], ["O", "8d", 0.12, 0.0537, 0.7837], ["N", "4c", 0.2918, 0.25, 0.5519]], "relaxed_in": "r²SCAN", "starting_structure": "a measured one from the Crystallography Open Database"}, "values": {"refractive_index_at_long_wavelengths": 1.92, "electronic_permittivity": 3.7, "refractive_index_at_589_nm": 1.98, "refractive_index_at_589_nm_by_polarisation": {"along a": 2.05, "along b": 1.92, "along c": 1.98}, "birefringence_at_long_wavelengths": 0.115, "birefringence_at_589_nm": 0.136, "abbe_number": 21, "onset_of_direct_absorption_at_1_per_μm_eV": 4.44, "onset_above_band_gap_eV": 0.13, "onset_of_direct_absorption_at_10_per_μm_eV": 4.5, "direct_absorption_at_589_nm_per_μm": 0, "efficiency_of_an_ideal_solar_cell_0.5_μm_thick_by_direct_absorption_percent": 0.0}, "ground_state": {"method": "r²SCAN", "program": "dft", "energy_above_hull_meV_per_atom": 112, "magnetic_order": "none"}, "notes_on_the_results": {"notes": ["Every transition is moved up by 0.99 eV, which makes the least direct gap 4.40 eV, as in HSE06. The band gap in HSE06 is 4.31 eV, and without phonons nothing is absorbed between the two.", "The transition across r²SCAN's least direct gap, at Γ, is forbidden or nearly so: its Kane energy 2|p|²/m is under 0.01 eV. The first transition at that point whose mean Kane energy is 1 eV or more lies 0.40 eV higher. But absorption is strong just above that gap, so the transition across the least direct gap doesn't describe the edge.", "Some polarisation reaches 1 per μm at 4.42 eV, and at 4.51 eV all of them do, a spread of 0.09 eV. By axis, it is first reached at 4.42 eV along a, 4.46 eV along b and 4.51 eV along c.", "Up to 11 eV, the mean ε₂, smoothed, has 7 peaks, of which the lowest in energy and the most prominent are 5.9 at 4.8 eV, 5.1 at 5.7 eV, 4.3 at 8.3 eV and 5.0 at 9.3 eV.", "Spin–orbit coupling, which is left out, narrows the least direct gap by 0.05 eV, and may move the onsets by as much."]}, "run_times": {"this_property": ["HSE06 single point with band energies (24 atoms, 3×3×3 k-mesh, bands at 7 k-points): 64 s on 16 vCPUs (AMD EPYC).", "r²SCAN single point with independent-particle optics, 2 runs (24 atoms, 36 k-points): 35 s (1 k-point for the optics, 64 empty bands) and 13 min (115 empty bands) on 4 vCPUs (AMD EPYC).", "Together these used 70 vCPU-minutes."]}}